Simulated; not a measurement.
{"formula": "CuNb3O8", "space_group": "P2_1/c", "property": "band gap", "method": {"name": "HSE06, without phonons or spin–orbit coupling, but for the values that name the coupling", "program": "dft", "known_error": "In our tests on nine compounds of Cu with an early transition metal, HSE06 was usually too wide, by 0.3 eV on average, and in two such oxides of Ag it was within 0.25."}, "notes": ["HSE06's band edges were sought on its k-mesh, at points where the ground state's bands lie at or near their edges, and where its own levels pointed to a narrower gap. So a place that symmetry doesn't fix is usually taken from those bands, and is only rough.", "Coordinates of k are in the reciprocal axes of the conventional cell.", "The remaining notes are on the crystal's structure and ground state.", "r²SCAN binds monovalent Cu in oxides too weakly against divalent Cu and the metal, by about 0.1 eV for each Cu atom in our test against measurement. So it makes Cu₂O unstable against CuO and Cu, though the real one is stable."], "values": {"band_gap_eV": 1.78, "gap_type": "indirect", "valence_top_at": "zone-boundary point k = (0.5, 0.5, −0.5)", "conduction_bottom_at": "near k = (0, 0.25, 0)", "least_direct_gap_eV": 1.86, "least_direct_gap_at": "near k = (0, 0.36, 0)", "band_gap_with_spin_orbit_eV": 1.76}, "measured": ["Measured: band gap 1.27 eV (powder, optical absorption edge).", "Measured: band gap 1.3 eV (300 K).", "Measured: smallest direct gap 1.45 eV (powder, optical absorption edge)."], "structure": {"cell": {"a": 7.523, "b": 5.047, "c": 15.314, "beta": 107.36}, "sites": [["Cu", "4e", 0.2407, 0.244, 0.0801], ["Nb", "4e", 0.0164, 0.7448, 0.1645], ["Nb", "4e", 0.2479, 0.7494, 0.4242], ["Nb", "4e", 0.4912, 0.2378, 0.3323], ["O", "4e", 0.0032, 0.0692, 0.0987], ["O", "4e", 0.085, 0.581, 0.7844], ["O", "4e", 0.1475, 0.0734, 0.4527], ["O", "4e", 0.2349, 0.6025, 0.155], ["O", "4e", 0.2782, 0.078, 0.8452], ["O", "4e", 0.3507, 0.6028, 0.5388], ["O", "4e", 0.416, 0.0725, 0.2182], ["O", "4e", 0.4585, 0.5736, 0.8995]], "relaxed_in": "r²SCAN", "starting_structure": "a calculated one from the Materials Project"}, "ground_state": {"method": "r²SCAN", "program": "dft", "energy_above_hull_meV_per_atom": 18, "band_gap_eV": 0.85, "magnetic_order": "none"}, "notes_on_the_results": {"notes": ["The gap with spin–orbit coupling is HSE06's, less the 0.02 eV that the coupling takes from the gap in r²SCAN on this structure."]}, "run_times": {"this_property": ["HSE06 single point with band energies (48 atoms, 32 k-points, bands at 2 k-points): 5.5 min on 32 vCPUs (AMD EPYC).", "r²SCAN+SOC single point with band energies (48 atoms, 36 k-points, with a search for the band edges): 99 min on 16 vCPUs (AMD EPYC).", "Together these used 29 vCPU-hours.", "Of these, the runs added for a study of the band edges with spin–orbit coupling used 26 vCPU-hours."]}}